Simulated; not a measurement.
{"formula": "Mn8Ge", "space_group": "Fmmm", "property": "Bader charges", "method": {"name": "r²SCAN, with Bader's analysis of the density", "program": "our DFT code", "known_error": "In our tests on over 100 crystals, our DFT code's and VASP's mean charges of an element differed by 0.01 e in the median, and by about 0.3 e at most, in perchlorates, where our DFT code's match a calculation with all the electrons."}, "notes": ["Sites are numbered by element in the order of the structure's list, and are given only where an element's atoms differ by 0.05 e or more.", "A Bader charge is not an oxidation state: in a salt it's usually smaller, and in an alloy it also counts how the atoms share the space.", "Our own script averages the atoms' charges, and gives any maximum of the density on a bond between two like atoms of a non-metal or metalloid to those atoms.", "Electrons between the atoms, as in an electride, count as an atom's unless the density has a maximum there.", "The remaining notes are on the crystal's structure and ground state.", "r²SCAN can give a metal moments that are too large, or that the real one lacks, and can choose the wrong order.", "r²SCAN's large moments on Mn made several metals' volumes over 5% too large in our tests."], "caution": "The crystal's structure or ground state is in some doubt; see the notes after the results.", "values": {"mean_charges_e": {"Mn": 0.12, "Ge": -0.96}, "charges_of_unlike_sites_e": {"Mn1": 0.2, "Mn2": 0.08, "Mn3": 0.1}, "mean_basin_volumes_Å3": {"Mn": 14.2, "Ge": 19.6}}, "structure": {"cell": {"a": 4.208, "b": 9.92, "c": 12.738}, "sites": [["Mn", "8h", 0, 0.3344, 0], ["Mn", "8i", 0, 0, 0.3316], ["Mn", "16m", 0, 0.1683, 0.1682], ["Ge", "4a", 0, 0, 0]], "relaxed_in": "r²SCAN", "starting_structure": "a calculated one from the Alexandria database"}, "ground_state": {"method": "r²SCAN", "program": "our DFT code", "energy_above_hull_meV_per_atom": 28, "magnetic_order": "antiferromagnetic", "kind_of_order_is_decided_in_this_method": false}, "notes_on_the_results": {"notes": ["The remaining notes are on the crystal's structure and ground state.", "The magnetic order is undecided, since the lowest states are too close to rank with confidence."]}, "run_times": {"this_property": ["Our DFT code, r²SCAN single point with Bader charges (18 atoms, 324 k-points, spin-polarised): 64 s on 16 vCPUs (AMD EPYC)."]}}